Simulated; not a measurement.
{"step": "Rh(CH2CHCH2)2* + H* → Rh(CH2CHCH2)* + CH3CHCH2*", "face": "Rh(111)", "about": "Part of a network of reactions for the thermal atomic layer deposition of Rh on itself. The slab was cut from the crystal at rev-vdW-DF2's lattice (a = 3.811 Å), and is 6.6 Å thick, with its lowest 50% of atoms held. In rev-vdW-DF2's tests of this slab with Cl, CO and an adatom, a finer k-mesh than the energies' moved an energy of adsorption by up to 0.01 eV (0.6%), a wider cell (where the site was the same) by 0.04 eV (2.1%), and more held layers by 0.06 eV (3.0%), where the percentages are of those energies' mean size. The clean slab has no moment in rev-vdW-DF2, but r²SCAN+rVV10 has a magnetic state that is 3 meV an atom lower, which isn't used.", "method": "Plane-wave PAW DFT in our DFT code. rev-vdW-DF2 made the structures and vibrations, from starts that learned potentials proposed, and r²SCAN+rVV10, optB88-vdW and RPBE are single points on those structures. optB88-vdW is close kin to rev-vdW-DF2, so their agreement shows little, and RPBE has no dispersion, so it binds large fragments too weakly. A star marks what is adsorbed. Each fragment is alone in its cell on a clean face, where a film that grows is crowded and rough. Energies are electronic, with no zero-point energy unless they say so. The slab is Rh64, with its lowest 32 atoms held, in a cell of 1.01 nm² by 25 Å, with a dipole correction. Its k-mesh is 2×2 shifted for structures and 3×3 shifted for energies, which are extrapolated from a Gaussian smearing of 0.2 eV. Each energy had a search for lower electronic states. rev-vdW-DF2's also tested for a magnet, and the other methods have spin only where it found one. Wavenumbers are with the slab held still, so by the reduced mass the stretch of a bond to one of its atoms is too low, by up to about half where that atom is much the lighter. Reactants and products are each at their lowest found, and apart, from runs that aren't among those timed here. Atoms count as bonded within 1.22 times the sum of their covalent radii plus 0.1 Å, and hollows of different stacking aren't told apart.", "search": "The learned potential PET-MAD began 32 scans, and refined the lowest. Another learned potential climbed from 32 copies of the lowest tops. DFT tried 2 of the lowest paths, and a lower one may exist. Moves between sites and conformers are taken to be faster than the step. One calculator jumped between all these structures, which is the likely cause of any warning on its trajectory's energy.", "known_errors": ["Against 15 barriers of small molecules on Ru, Rh, Ir and NiAl, derived from measurements (three are those of functionals that match molecular beams, one of them RPBE), the mean absolute error was 0.41 eV (46% of the mean size) in rev-vdW-DF2, 0.50 (55%) in r²SCAN+rVV10, 0.35 (39%) in optB88-vdW and 0.16 (18%) in RPBE. On average rev-vdW-DF2 put the 7 from the gas 0.56 eV (77%) too low, the 5 splittings on the surface 0.29 eV (31%) too low and the 3 recombinations 0.28 eV (22%) too high. In rev-vdW-DF2, 29 differences between them of over 0.2 eV (0.87 on average) were 58% off, and 86% had the right sign. So rev-vdW-DF2 missed our pass mark (0.2 eV and 25%, with differences under 50% off and 85% right in sign). RPBE met it. Trends between faces are barely tested. No measured case had a halogen, a precursor or a large ligand, or was on Mo or a silicide.", "In all 26 whole reactions that were checked against tabulated enthalpies (of metal halides, carbonyls and RuO₄), all four methods put the way from the gaseous precursor to the film too far uphill, by a mean 1.6 to 1.9 eV a molecule (47% to 57% of the mean size). Their spread doesn't show this error, and how it's shared among the steps is unknown.", "A random 162 steps were searched again on PET-MAD alone, about three times as hard and from another seed. In rev-vdW-DF2 its top was over 0.1 eV lower (about 14% of a typical barrier) in 24, and that much higher in 11. Only 10 of the lower ones were converged saddles that lead to the products, and those were at most 0.5 eV lower.", "As a test of the program alone, VASP made r²SCAN+rVV10 single points on the same structures for 1099 steps of smaller fragments without spin. Its barriers differed from our DFT code's by a mean 0.004 eV (0.6% of their mean size), and by at most 0.03."], "outcome": "The top is a saddle that was converged on DFT's forces, with a negative curvature along its mode. DFT relaxations from its two sides gave the structures before and after it. Those could stop at 0.05 eV/Å, so either may be a shelf and no true minimum. It's the highest point of a path of several stages, not all of which DFT followed.", "top_above_the_reactants_eV": {"rev-vdW-DF2": 0.9, "r²SCAN+rVV10": 0.99, "optB88-vdW": 0.87, "RPBE": 0.78, "range": "0.21 eV, 24% of their mean size (0.12 eV without RPBE)"}, "reaction_energy_eV": {"rev-vdW-DF2": 0.2, "r²SCAN+rVV10": 0.3, "optB88-vdW": 0.13, "RPBE": -0.25, "range": "0.55 eV, 250% of their mean size (0.17 eV without RPBE)", "signs": "differ, but only by RPBE's"}, "rates": {"about": "By transition-state theory, at kT/h over the highest in free energy of the top and the two sides, with no tunnelling, diffusion or count of equivalent paths. Where two fragments meet, a constant is per site, and is to be multiplied by both coverages. The adsorbate's atoms vibrate harmonically on a rigid slab, with imaginary modes and those under 50 cm⁻¹ raised to that, which understates the entropy of what is loosely bound.", "°C": [200, 300, 400], "forward": {"rev-vdW-DF2_zero_point_change_to_the_top_eV": 0.04, "rev-vdW-DF2_prefactor_over_the_top_at_300_°C_per_s": "1.4e+13", "log10_rate_constant_per_s": {"rev-vdW-DF2": [3.2, 4.9, 6.2], "r²SCAN+rVV10": [2.2, 4.1, 5.5], "optB88-vdW": [3.4, 5.1, 6.4], "RPBE": [4.4, 5.9, 7.0], "range": [2.2, 1.8, 1.5], "range_without_RPBE": [1.2, 1.0, 0.9]}}, "backward": {"rev-vdW-DF2_zero_point_change_to_the_top_eV": -0.13, "rev-vdW-DF2_prefactor_over_the_top_at_300_°C_per_s": "4.7e+11", "log10_rate_constant_per_s": {"rev-vdW-DF2": [5.7, 6.8, 7.5], "r²SCAN+rVV10": [5.7, 6.7, 7.5], "optB88-vdW": [5.2, 6.3, 7.1], "RPBE": [2.1, 3.8, 5.0], "range": [3.6, 3.0, 2.5], "range_without_RPBE": [0.5, 0.5, 0.4]}}}, "in_rev-vdW-DF2": {"apart": {"Rh(CH2CHCH2)2*": "Rh to 3 Rh; C to 1 Rh (×3)", "H*": "H to 3 Rh", "Rh(CH2CHCH2)*": "Rh to 3 Rh", "CH3CHCH2*": "C to 1 Rh (×2)"}, "along_the_path": {"before": {"eV_against_the_top_on_the_structures_mesh": -0.6, "parting_Rh1–C13_Å": 2.22, "forming_C10–H18_Å": 2.7, "bonded": "Rh to 3 Rh; C to 1 Rh (×2); H to 1 Rh"}, "top": {"eV_against_the_top_on_the_structures_mesh": 0.0, "parting_Rh1–C13_Å": 2.15, "forming_C10–H18_Å": 1.63, "bonded": "Rh to 4 Rh; C to 1 Rh (×2)"}, "after": {"eV_against_the_top_on_the_structures_mesh": -0.53, "parting_Rh1–C13_Å": 2.07, "forming_C10–H18_Å": 1.1, "bonded": "Rh to 3 Rh; C to 1 Rh (×2)"}}, "at_the_top": {"bonds_to_the_slab_Å": {"Rh1–Rh(s)": [2.53, 2.55, 2.92, 2.92], "C2–Rh(s)": [2.13], "C15–Rh(s)": [2.14]}, "own_bonds_Å": {"Rh1–C5": 2.18, "C2–C5": 1.47, "Rh1–C7": 2.17, "C5–C7": 1.41, "Rh1–C10": 2.19, "Rh1–C13": 2.15, "C10–C13": 1.44, "C13–C15": 1.46, "Rh1–H18": 1.61}, "bader_charge_e": 0.05, "bader_charges_e": {"Rh1": 0.28, "C2": -0.11, "C5": -0.05, "C7": -0.11, "C10": -0.08, "C13": -0.06, "C15": -0.1}, "work_function_eV": {"clean": 5.43, "with_it": 4.25}, "d_band_centre_of_the_bonded_atoms_when_clean_eV": -1.77, "largest_move_of_a_slab_atom_Å": 0.28, "wavenumbers_cm-1": "794i 44 60 68 100 107 122 145 154 198 359 374 384 394 416 422 483 494 538 637 655 725 831 878 883 892 910 915 979 994 1000 1008 1070 1153 1161 1188 1211 1348 1353 1377 1387 1437 1462 1918 2851 2893 2965 2970 2997 3004 3027 3047 3080 3095", "structure_Å": "Rh1 0.00 0.00 2.07; C2 2.47 1.68 2.29; H3 2.48 2.79 2.28; H4 3.47 1.28 2.48; C5 1.46 1.14 3.22; H6 1.84 0.44 3.98; C7 0.18 1.70 3.42; H8 -0.35 1.51 4.35; H9 -0.10 2.61 2.89; C10 -0.41 -1.44 3.67; H11 -0.31 -2.51 3.48; H12 0.04 -1.12 4.62; C13 -1.62 -0.80 3.23; H14 -2.01 0.04 3.81; C15 -2.55 -1.47 2.32; H16 -2.52 -2.57 2.39; H17 -3.58 -1.10 2.41; H18 0.81 -1.29 2.60; Rh(s) -1.99 -1.14 0.27; Rh(s) -0.70 1.25 -0.01; Rh(s) 0.74 -1.24 -0.04; Rh(s) 2.00 1.16 0.28"}}, "run_times": ["a search for a fragment's poses with the learned potential PET-MAD (81 atoms): 328 s on 16 vCPUs (AMD EPYC).", "a search for a step's saddles with the learned potential PET-MAD (82 atoms): 1,756 s on 16 vCPUs (AMD EPYC).", "rev-vdW-DF2 search for a saddle and its ends in our DFT code, with the learned potential PET-MAD choosing the steps (82 atoms): 894 s on 16 vCPUs (AMD EPYC).", "rev-vdW-DF2 relaxation of a slab in our DFT code (64 atoms): 27 s on 16 vCPUs (AMD EPYC).", "rev-vdW-DF2 single point on a slab in our DFT code, with a search for lower electronic states, 3 runs (64 to 82 atoms): 18 to 290 s each on 16 vCPUs (AMD EPYC).", "r²SCAN+rVV10 single point on a slab in our DFT code, with a search for lower electronic states, 2 runs (64 to 82 atoms): 101 to 164 s each on 16 vCPUs (AMD EPYC).", "optB88-vdW single point on a slab in our DFT code, with a search for lower electronic states, 2 runs (64 to 82 atoms): 40 to 45 s each on 16 vCPUs (AMD EPYC).", "RPBE single point on a slab in our DFT code, with a search for lower electronic states, 2 runs (64 to 82 atoms): 29 to 39 s each on 16 vCPUs (AMD EPYC).", "searches for saddles and their ends with a learned potential, and not DFT (82 atoms): 32 s on one shared H100.", "rev-vdW-DF2 force constants of an adsorbate by finite differences in our DFT code, 3 runs (82 atoms): 492 to 625 s each on 16 vCPUs (AMD EPYC)."]}